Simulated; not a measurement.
{"what": "One Xe atom of 6.8 eV hits bare Pt(111), at 30° from the normal, as an ion from a plasma would", "aimed_at": "point 5 of an evenly scattered sequence, travelling at 269° from the x axis", "series": "Other records change one of the energy, the projectile, the angle, the aim and the surface.", "method": "Born–Oppenheimer dynamics on r²SCAN forces from plane-wave PAW DFT in VASP, at a cutoff of 400 eV, with the PAW files Pt and Xe_GW, the Γ point, Gaussian smearing of 0.2 eV and no dipole correction. Our script moved the atoms by velocity Verlet, with a varying time step. The slab was relaxed in r²SCAN, to forces of 0.02 eV/Å, and starts at rest, with no thermal or zero-point motion. The Xe arrives as a neutral atom with 6.8 eV far from the surface, and stands for an ion that has been neutralised on its way in. The atoms at the slab's back are on weak springs, with friction and a mass of at least 16 daltons, so that they take up the shock as a deep solid would. Atoms over 5.5 Å to the side of the first contact have a weaker friction, which takes up what would have spread sideways, unless the projectile has touched them or they're off their sites. Spin-polarised states are tried as atoms come loose, but only for H and for those with two or more unpaired electrons when free, and not always for fast ones, which can be taken out from 1 Å beyond a bond's length. If a trial's state is lower, and the atom or group that gains the moment is loose, that gets the difference back as motion, having been pulled back by too high a state. Otherwise the difference is lost. Whatever comes clear of the slab is taken out of the cell, and its energy is corrected for the rest of its way by calculating it and the slab apart. The run ends 60 fs after the last atom had 1 eV or was on its way out, or at a limit of time or steps. It goes on for up to 510 fs after the hardest collision while a halogen, or a projectile heavier than He, is driven in and most of the energy is potential, since it may then rebound. If a bond has changed, an atom other than H is over 2 Å from its place, or the slab has gained or lost an atom, it's then relaxed with its back held, which is a sudden quench.", "surface": "The slab was cut from the bulk crystal, with 5 atomic layers. The lowest 2 are held at the bulk's places. For this impact it was repeated sideways, to 2.33 times the area. The cell is Pt₁₄₀, over 187 Å², and 9.0 Å thick. Here only 28 atoms count as its back, and the rest are free.", "known_errors": "This is one trajectory, and no yield or mean. The first collision changes smoothly with the aim and the energy, but what leaves and what damage stays can change wholly with a shift of a few tenths of an Å, as a real surface's vibrations would bring. The surface is undamaged, where one under a plasma is soon disordered. The electrons stay in their ground state, so an ion's neutralisation energy and any heating of the electrons are left out. The usual cells' sizes and frictions were tested with the learned potential NEP89 and a ZBL repulsion, on 780 impacts of Ar at 25 to 75 eV on 13 surfaces, against cells of about 800 to 1,500 atoms, which for the amorphous ones were wider but no deeper. The projectile's fate was the same in 97%, and the energy that it kept differed by a mean 0.4% of the impact's. Where either cell lost an atom off its top, both lost as many in about 70%. The counts of broken bonds differed by 28% of their mean. In r²SCAN this method passed our check against measured scattering and trapping of noble gases on Pt and W, which doesn't test damage or sputtering. For Xe of 4 to 14 eV on Pt(111), the 89 of 96 trajectories that left at the measured angles lost a mean 47% of their energy, against 53% measured at 800 K (Rettner, Barker and Bethune, Phys. Rev. Lett. 67, 2183 (1991), read off a later replot). Their mean error was 11% of the loss, and 34% of its larger changes, of which 94% had the right sign. That met the mark that we had set beforehand. Of He atoms of 8, 15 and 25 eV on W(100), in a narrower cell of 64 atoms with the c(2×2) reconstruction, 0 of 32, 4 of 32, 9 of 32 weren't reflected, which a thin slab and a short run overstate, against 1%, 6%, 20% measured (van Gorkum and Kornelsen, Radiat. Eff. 52, 25 (1980)). That met the mark that we had set beforehand.", "depths": "Depths count down from the host's top, which is the highest atom of its own elements in the slab at rest, outside any loose molecule, and are negative above that. Bonds are judged by distance.", "first_atoms_near_the_line_of_flight_in_r²SCAN": [{"atom": "Pt", "depth_Å": 0.0, "off_the_line_by_Å": 1.18, "bonded_to": "9 Pt", "its_shortest_bond_Å": 2.77, "Bader_charge_e": -0.05}, {"atom": "Pt", "depth_Å": 0.0, "off_the_line_by_Å": 1.58, "bonded_to": "9 Pt", "its_shortest_bond_Å": 2.77, "Bader_charge_e": -0.05}, {"atom": "Pt", "depth_Å": 0.0, "off_the_line_by_Å": 1.83, "bonded_to": "9 Pt", "its_shortest_bond_Å": 2.77, "Bader_charge_e": -0.05}, {"atom": "Pt", "depth_Å": 2.33, "off_the_line_by_Å": 0.77, "bonded_to": "12 Pt", "its_shortest_bond_Å": 2.77, "Bader_charge_e": 0.04}], "outcome_in_r²SCAN": "The Xe is reflected, and keeps 2.59 eV (38.1% of its energy). Nothing else leaves within 405 fs. No bond is left broken or new.", "the_trajectory_in_r²SCAN": {"fs": 405, "steps": 76, "the_projectile's_greatest_depth_Å": -1.77, "its_closest_approaches_Å": {"Pt": 2.13}, "what_came_clear": [{"what": "Xe", "through": "the top", "clear_after_fs": 345, "kinetic_energy_far_away_eV": 2.59, "degrees_from_the_normal": 49, "turned_by_degrees": 104, "cost_of_the_rest_of_its_way_when_taken_out_eV": 0.04}], "greatest_kinetic_energy_of_one_of_the_slab's_atoms_eV": {"Pt": {"in_the_trajectory": 2.16, "from_a_head-on_collision_of_two_free_atoms": 6.54}}, "where_the_energy_is_at_the_end_eV": {"the_motion_of_all_that_left": 2.59, "the_motion_of_all_that_stayed": 1.22, "potential_energy": 1.66, "taken_up_by_friction": 1.32, "lost_by_the_total's_error": 0.0}, "some_steps": {"columns": ["fs", "the projectile's depth, Å", "its kinetic energy, eV", "its nearest atom, Å", "the slab's kinetic energy, eV", "the potential energy, eV"], "rows": [[1.3, -4.19, 6.87, "Pt 4.46", 0.0, -0.07], [24.0, -3.56, 6.92, "Pt 3.83", 0.0, -0.11], [44.4, -3.0, 6.85, "Pt 3.22", 0.0, -0.04], [65.1, -2.44, 6.34, "Pt 2.63", 0.01, 0.46], [88.1, -1.92, 3.4, "Pt 2.16", 0.37, 3.05], [93.9, -1.84, 2.51, "Pt 2.13", 0.83, 3.5], [123.2, -1.82, 2.22, "Pt 2.54", 2.34, 2.24], [159.2, -2.13, 2.51, "Pt 2.64", 2.01, 2.28], [195.2, -2.59, 2.74, "Pt 2.99", 1.43, 2.61], [225.2, -3.0, 2.75, "Pt 3.34", 1.61, 2.37], [291.2, -3.9, 2.68, "Pt 4.26", 1.62, 1.97], [327.2, -4.37, 2.64, "Pt 4.60", 2.05, 1.4], [369.2, null, null, null, 2.03, 1.16]]}}, "the_hardest_collision": {"about": "The step with the greatest force on the projectile, before anything had left. Its potential energy counts from the slab at rest and the projectile far away, and is a single point in each method on r²SCAN's structures. ", "fs": 93.9, "depth_Å": -1.84, "nearest_atom": "Pt", "distance_Å": 2.13, "r²SCAN_force_eV_per_Å": 13.3, "the_projectile's_kinetic_energy_eV": 2.51, "potential_energy_eV": {"r²SCAN": 3.5, "r²SCAN+rVV10": 3.17, "PBEsol": 2.92, "RPBE": 4.34}, "the_methods'_spread": "1.42 eV, which is 21% of the impact's energy"}, "starting_structure": {"about": "36 atoms at and beneath the first contact, relaxed in r²SCAN. All places are in Cartesian Å, with x and y from the aim, and z from the host's top. The line of flight crosses x = y = 0 at z = 2.00.", "cell": [[14.422, 2.776, 0.0], [-9.615, 11.102, 0.0], [0.0, 0.0, 23.0]], "atoms": ["Pt -1.55 1.16 0.00", "Pt -1.55 -1.62 0.00", "Pt 3.26 1.16 0.00", "Pt 0.85 -3.00 0.00", "Pt -3.95 -0.23 0.00", "Pt -3.95 2.55 0.00", "Pt 3.26 3.93 0.00", "Pt 0.85 5.32 0.00", "Pt 5.66 -0.23 0.00", "Pt 0.85 -0.23 0.00", "Pt 0.85 2.55 0.00", "Pt -1.55 3.93 0.00", "Pt 3.26 -1.62 0.00", "Pt -1.55 -4.39 0.00", "Pt -3.95 -3.01 0.00", "Pt 0.05 1.16 -2.33", "Pt 0.06 -1.61 -2.33", "Pt -2.35 -0.23 -2.33", "Pt 2.46 -0.23 -2.33", "Pt -2.35 2.55 -2.33", "Pt 2.46 2.55 -2.33", "Pt 0.06 3.94 -2.33", "Pt -2.35 -3.00 -2.33", "Pt 2.46 -3.00 -2.33", "Pt -4.75 1.16 -2.33", "Pt 4.86 1.16 -2.33", "Pt 0.05 -4.39 -2.33", "Pt -4.75 -1.61 -2.33", "Pt -2.35 5.32 -2.33", "Pt 4.86 -1.61 -2.33", "Pt 2.46 5.33 -2.33", "Pt -0.75 -0.22 -4.62", "Pt 1.66 1.16 -4.62", "Pt -0.75 2.55 -4.62", "Pt 1.66 -1.61 -4.62", "Pt -3.15 1.16 -4.62"]}, "run_times": ["r²SCAN relaxation in VASP (140 atoms): 4,048 s on 32 vCPUs (AMD EPYC).", "single points of a free atom or molecule in VASP, in several spin states (r²SCAN) (1 atoms): 139 s on 16 vCPUs (AMD EPYC).", "a leg of a r²SCAN trajectory in VASP (141 atoms): 8,856 s on 32 vCPUs (AMD EPYC).", "single points in VASP (r²SCAN, r²SCAN+rVV10, PBEsol, RPBE), 2 runs (140 to 141 atoms): 1,122 to 1,139 s each on 32 vCPUs (AMD EPYC, Intel Xeon).", "single points of a free atom or molecule in VASP, in several spin states (r²SCAN, r²SCAN+rVV10, PBEsol, RPBE) (1 atoms): 111 s on 16 vCPUs (AMD EPYC).", "r²SCAN single point in VASP, with Bader's charges by critic2 (140 atoms): 1,088 s on 32 vCPUs (Intel Xeon)."]}